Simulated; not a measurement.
{"formula": "TlCoTc2O8", "space_group": "C2/m", "property": "magnetic ground state among collinear orders", "method": {"name": "r²SCAN+U (U = 2.3 eV on Co)", "program": "dft", "known_error": "On oxides and halides with a U in our tests, it told rightly whether a magnet has a net moment or is an antiferromagnet in 158 of 184, missed measured ordered moments by 0.3 μB on average, and gave an order to 10 of 11 that really have none. Its competing phases and elements may have used any of our builds. Put on one zero, their energies agreed within 0.13 meV per atom in nine of ten, but about one magnetic run in fifty ended in another state."}, "notes": ["The moments are spins alone, and a site's is that within a sphere whose radius is about 0.4 of its atom's shortest bond.", "The values with spin–orbit coupling rest on a further run, with no atom moved and the spins started along c. All the others leave it out."], "caution": "Some of these results are doubtful; see the notes after them.", "structure": {"cell": {"a": 8.94, "b": 5.759, "c": 7.934, "beta": 95.75}, "sites": [["Tl", "2a", 0, 0, 0], ["Co", "2c", 0, 0, 0.5], ["Tc", "4i", 0.3737, 0, 0.7124], ["O", "4i", 0.2205, 0, 0.5597], ["O", "4i", 0.3143, 0, 0.9116], ["O", "8j", 0.0187, 0.2509, 0.3128]], "relaxed_in": "r²SCAN+U (U = 2.3 eV on Co)", "starting_structure": "a calculated one from the Alexandria database"}, "values": {"magnetic_order": "ferromagnetic", "kind_of_order_is_decided_in_this_method": true, "net_moment_μB_per_formula_unit": 2.0, "magnetisation_T": 0.11, "site_moments_μB": {"Co": 2.46, "Tc": -0.17}, "spin_polarisation_at_fermi_level_percent": -100, "whole_band_gap_of_the_insulating_spin_eV": 2.83, "with_spin_orbit": {"sizes_of_spin_moments_μB": {"Co": 2.46, "Tc": 0.17}, "net_spin_moment_μB_per_formula_unit": 2.0}, "without_it_on_the_same_k_points": {"sizes_of_spin_moments_μB": {"Co": 2.46, "Tc": 0.17}, "net_spin_moment_μB_per_formula_unit": 2.0}, "list_of_orders": [{"order": "parallel spins", "energy_meV_per_magnetic_atom": 0}, {"order": "spins opposed in none of the Co–Co pairs at 5.32 Å and all at 7.93 Å", "energy_meV_per_magnetic_atom": 6.6}, {"order": "spins opposed in half of the Co–Co pairs at 5.32 Å and none at 7.93 Å", "energy_meV_per_magnetic_atom": 39}, {"order": "spins opposed in half of the Co–Co pairs at 5.32 Å and all at 7.93 Å", "energy_meV_per_magnetic_atom": 47}, {"order": "spins opposed in all of the Co–Co pairs at 5.32 Å and all at 7.93 Å", "energy_meV_per_magnetic_atom": 59}]}, "ground_state": {"method": "r²SCAN+U", "program": "dft", "energy_above_hull_meV_per_atom": 56}, "notes_on_the_results": {"notes": ["By their coarse meshes of k-points, the list's energies can be several meV off.", "The polarisation is averaged over about 0.1 eV, and is negative since it favours the minority spin.", "The pairs that O bridges at over 140° are Co–O–Tc at 3.59 Å (150°), all opposed.", "This is the lowest state found from 16 collinear starts. The list's distances and energies, per Co, are from rougher runs with fewer k-points, on the structure relaxed from parallel spins. With the two compared states relaxed and with the full k-points, the best other state lies 7.0 meV per Co higher. The list leaves out further states, from +61 up.", "The electrons with a U may settle in several states, and this is the lowest that a search found in this cell.", "The ground state's Fermi level lies about 0.2 eV above a gap of about 1.6 eV, with 1 electron between them for every 12 atoms. It is a half-metal, with its gap in the majority spin.", "The crystal comes out as a metal with its U, which suits insulators: a U favours moments, and an order of charges or orbitals that would open a gap can be missed."]}}